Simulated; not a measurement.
{"formula": "Pb2InTaO6", "space_group": "C2/m", "property": "refractive index and optical absorption", "method": {"name": "r²SCAN by independent particles, moved to HSE06's gap, without excitons, local fields, phonons or spin–orbit coupling", "program": "dft", "known_error": "In our tests on 54 crystals with direct gaps over 1.2 eV, it missed the refractive index measured below the gap by 3% on average, while Abbe numbers were about a quarter too high, and absorption near the edge was often only half the measured."}, "notes": ["If p, d or f levels of Pb form a band edge, spin–orbit coupling mixes them, which can shrink the spread between polarisations.", "The onsets share the error of HSE06's gap. In our tests on 25 oxides of early transition metals to which it gave 2 to 4 eV, HSE06 missed the measured gap, mostly an edge of absorption, by 0.4 eV on average, and was usually too wide.", "Coordinates of k are in the reciprocal axes of the conventional cell.", "The remaining notes are on the crystal's structure and ground state.", "The gap in r²SCAN is typically 20 to 30% too narrow, by our tests.", "With spin–orbit coupling a gap in r²SCAN is usually too narrow, so it needn't be nearer the real one than the gap without."], "caution": "Some of these results are doubtful; see the notes after them.", "values": {"refractive_index_at_long_wavelengths": 2.36, "electronic_permittivity": 5.56, "refractive_index_at_589_nm": 2.45, "refractive_index_at_589_nm_by_polarisation": {"along b": 2.43, "nearly perpendicular to the ab plane": 2.44, "at 4° from a": 2.47}, "birefringence_at_long_wavelengths": 0.031, "birefringence_at_589_nm": 0.04, "abbe_number": 20, "onset_of_direct_absorption_at_1_per_μm_eV": 3.51, "onset_above_band_gap_eV": 0.18, "onset_of_direct_absorption_at_10_per_μm_eV": 4.41, "direct_absorption_at_589_nm_per_μm": 0, "efficiency_of_an_ideal_solar_cell_0.5_μm_thick_by_direct_absorption_percent": 1.1}, "structure": {"cell": {"a": 9.931, "b": 5.778, "c": 5.846, "beta": 125.37}, "sites": [["Pb", "4i", 0.2479, 0, 0.7306], ["In", "2a", 0, 0, 0], ["Ta", "2d", 0, 0.5, 0.5], ["O", "4i", 0.2618, 0, 0.1909], ["O", "8j", 0.0435, 0.2573, 0.3063]], "relaxed_in": "r²SCAN", "starting_structure": "a calculated one, made by putting other elements into a structure from the Materials Project or the Crystallography Open Database and relaxing it with the learned potential PET-OMat"}, "ground_state": {"method": "r²SCAN", "program": "dft", "energy_above_hull_meV_per_atom": 38, "magnetic_order": "none"}, "notes_on_the_results": {"notes": ["Every transition is moved up by 0.62 eV, which makes the least direct gap 3.45 eV, as in HSE06. The band gap in HSE06 is 3.33 eV, and without phonons nothing is absorbed between the two.", "The transition across r²SCAN's least direct gap, at the zone-boundary point k = (1, 0, 0), is allowed: its Kane energy 2|p|²/m is 2.73 eV, as a mean over polarisations.", "Some polarisation reaches 1 per μm at 3.45 eV, and at 3.98 eV all of them do, a spread of 0.53 eV. The first polarisation lies nearly perpendicular to the bc plane and the last along b, 90° apart.", "Up to 10 eV, the mean ε₂, smoothed by 0.1 eV, has a peak of 11 at 6.2 eV.", "Spin–orbit coupling, which is left out, narrows the least direct gap by 0.30 eV, and may move the onsets by as much. A solar cell's efficiency could be far from this one."]}, "run_times": {"this_property": ["HSE06 single point with band energies (10 atoms, 4×4×4 k-mesh, bands at 1 k-point): 20 s on 16 vCPUs (Intel Xeon 6975P-C).", "r²SCAN single point with independent-particle optics (10 atoms, 5×5×5 k-mesh, 81 bands, k·p interpolation between the k-points): 65 s on 4 vCPUs (Intel Xeon).", "r²SCAN single point with independent-particle optics (10 atoms, 5×5×5 k-mesh, 1 k-point for the optics, 22 empty bands): 19 s on 4 vCPUs (Intel Xeon).", "Together these used 11 vCPU-minutes."]}}